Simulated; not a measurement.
{"formula": "Ti2Pt2SnSi", "space_group": "Pm", "property": "point defect", "of": {"defect": "Ge on Si's site", "site": ["Si", "1b", 0.619, 0.5, 0.3671]}, "method": {"name": "DD-RSH-CAM supercell at one k-point, with the atoms held where r²SCAN left them after a search in PBEsol, and corrected for its size", "program": "VASP 6.6.1, with our DFT code for the band gap and the permittivities, and pydefect 0.10.1 for the correction"}, "notes": ["An electron that might trap itself beside it wasn't sought. Only the nearest neighbours are listed, so longer bonds may be left out.", "The remaining notes are on the crystal's structure and ground state.", "In an intermetallic compound, boride, carbide or silicide of a transition metal, the gap in r²SCAN can be too wide as well as too narrow.", "With spin–orbit coupling a gap in r²SCAN is usually too narrow, so it needn't be nearer the real one than the gap without."], "caution": "The crystal's structure or ground state is in some doubt; see the notes after the results.", "structure": {"cell": {"a": 10.441, "b": 4.257, "c": 10.469, "beta": 109.44}, "sites": [["Ti", "1a", 0, 0, 0], ["Ti", "1a", 0.2426, 0, 0.7536], ["Ti", "1a", 0.4903, 0, 0.4848], ["Ti", "1a", 0.751, 0, 0.2467], ["Ti", "1b", 0.1201, 0.5, 0.3632], ["Ti", "1b", 0.3687, 0.5, 0.1199], ["Ti", "1b", 0.627, 0.5, 0.8765], ["Ti", "1b", 0.8658, 0.5, 0.6202], ["Pt", "1a", 0.239, 0, 0.9987], ["Pt", "1a", 0.4962, 0, 0.7466], ["Pt", "1a", 0.7326, 0, 0.4838], ["Pt", "1a", 0.9999, 0, 0.2391], ["Pt", "1b", 0.1178, 0.5, 0.6361], ["Pt", "1b", 0.3673, 0.5, 0.357], ["Pt", "1b", 0.635, 0.5, 0.1321], ["Pt", "1b", 0.882, 0.5, 0.8826], ["Sn", "1a", 0.4977, 0, -0.0001], ["Sn", "1a", 0.7478, 0, 0.7452], ["Sn", "1a", 0.9951, 0, 0.4955], ["Sn", "1b", 0.3669, 0.5, 0.6165], ["Si", "1a", 0.2455, 0, 0.243], ["Si", "1b", 0.1203, 0.5, 0.8757], ["Si", "1b", 0.619, 0.5, 0.3671], ["Si", "1b", 0.875, 0.5, 0.1223]], "relaxed_in": "r²SCAN", "starting_structure": "a calculated one from the Open Quantum Materials Database"}, "values": {"host_band_gap_eV": 1.22, "stable_charges": [0], "transition_levels": []}, "ground_state": {"method": "r²SCAN", "program": "our DFT code", "energy_above_hull_meV_per_atom": 27, "magnetic_order": "none"}, "notes_on_the_results": {"notes": ["Charges from +2 to −2 were calculated, in a supercell of 72 atoms whose images lie 10.4 Å apart. There, at one mean-value k-point, away from Γ, VASP relaxed 17 defect structures with PBEsol, and then, with r²SCAN, the best at each charge that the defect held. A relaxation stops, often at its first step in the second functional, once it is predicted to gain under 4 meV more in the first or 8 meV in the second, and that gain is counted. One that runs out of steps may have up to 50 meV left. The size correction (after Kumagai and Oba) uses a static permittivity of 23. Of three sites it is on the one that is lowest at a charge of 0, by 0.01 and 0.02 eV in PBEsol. Its other charges were started only there, and on another site its levels may differ. Of the four sites that Si has, only three were calculated.", "VASP then ran DD-RSH-CAM on one of the defect's structures and on the perfect cell, with the atoms held. Those are the states that were stable in r²SCAN or might become so, and the hybrid hasn't tested any other charge. The valence-band top is the perfect cell's highest level, moved by r²SCAN's step from its k-point to the true top, and the gap of 1.2 eV is DD-RSH-CAM's by our DFT code. These values leave out spin–orbit coupling, which narrows the ground state's gap by 0.12 eV. DD-RSH-CAM's share of exact exchange falls from 100% at short range to 6% at long range, which is the inverse of the crystal's electronic permittivity, and is half way between at 0.3 Å. Where a band edge is made of d levels whose shell isn't full, DD-RSH-CAM's gap can be far too wide: by 1 to 3 eV in the monoxides from MnO to NiO (Liu et al., 2020, J. Phys.: Condens. Matter 32, 015502). In our tests it is 0.7 eV too wide in TiO₂, whose shell is empty, and in LiCoO₂, whose cobalt has no moment, it is 6.5 eV where HSE06 gives 4.2.", "The defect is neutral at every Fermi level, with no level found in the gap. No positive state was found to be stable in the gap. No negative state was found to be stable in the gap.", "Counting from the valence-band top, the study from r²SCAN's energies, in HSE06's gap of 1.4 eV, has no level in the gap.", "At a charge of 0, it has 4 Pt at 2.58 to 2.64 Å and 6 Ti at 3.00 to 3.04 Å, where Si had 4 Pt at 2.52 to 2.59 Å and 6 Ti at 2.99 to 3.03 Å.", "The remaining notes are on the crystal's structure and ground state.", "The ground state's band edges weren't searched for again with spin–orbit coupling, so its gap with that may be too wide."], "on_the_method": {"known_error": "This sort of defect wasn't checked systematically, but donors' levels deeper than 0.1 eV were 0.4 eV from measured ones on average, and anion vacancies' 0.2 eV."}}, "run_times": {"this_property": ["Our DFT code, r²SCAN DFPT permittivity and Born charges with their ground state (24 atoms, 60 k-points, further k-points of its own for the field's response): 2.5 min on 16 vCPUs (AMD EPYC).", "Our DFT code, RPA@r²SCAN dielectric matrix at one q-point with its ground state (24 atoms, 2 k-points, 1,830 empty bands, 150 eV screening cutoff): 63 s on 16 vCPUs (AMD EPYC).", "Our DFT code, DD-RSH-CAM single point (24 atoms, 48 k-points): 4.5 min on 32 vCPUs (Intel Xeon).", "Our DFT code, DD-RSH-CAM's screened stand-in single point with band energies (24 atoms, 48 k-points, bands at 1 k-point): 6.2 min on 32 vCPUs (AMD EPYC).", "Our DFT code, r²SCAN single point (24 atoms, 24 k-points): 27 s on 4 vCPUs (AMD EPYC).", "Our DFT code, HSE06 single point with band energies (24 atoms, 48 k-points, bands at 1 k-point): 5.6 min on 32 vCPUs (Intel Xeon).", "Our DFT code, r²SCAN single point with band energies (24 atoms, 48 k-points, bands at 4 k-points): 14 s on 16 vCPUs (AMD EPYC).", "Our DFT code, r²SCAN DFPT Γ-point phonons, permittivity and Born charges with their ground state (24 atoms, 60 k-points, further k-points of its own for the field's response): 6.5 min on 16 vCPUs (AMD EPYC).", "pydefect, finite-size charge corrections, 12 runs: 2 to 3 s each on 4 vCPUs (AMD EPYC), summing to 28 s.", "Its runs, timed or not, include those on the perfect crystal, and the semilocal search for the defect's structures."]}}